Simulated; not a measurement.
{"formula": "Fe6O5F7", "space_group": "P1", "property": "electric field gradients and quadrupole couplings", "method": {"name": "r²SCAN+U (U = 2.5 eV on Fe)", "program": "dft", "known_error": "In our tests on 74 crystals, none a known magnet or with a U, 83 quadrupole couplings lay typically 10% from the measured ones, but small ones can be far off, and in four salts with nearly degenerate d orbitals Fe's Mössbauer splittings were mostly 1.6 to 3 times too large."}, "notes": ["The gradients are for atoms at rest. Vzz is the tensor's principal value of largest size. A coupling is the size of eQVzz/h, for the isotope's tabulated quadrupole moment Q (Stone, IAEA, INDC(NDS)-0833, 2021). A site's number counts its element's sites in the structure's order.", "The gradients are those of the magnetic state, whose order, uneven filling of the orbitals or slight distortion can give a site a gradient or an asymmetry that the structure's symmetry forbids. Where it makes a site's atoms differ, the largest is given. An NQR line leaves out the hyperfine field of that order, which would split it.", "The remaining notes are on the crystal's structure and ground state.", "In our tests on five chlorides and bromides, the gap in r²SCAN with a U was up to 1.5 eV too narrow. We have tested no fluoride, whose gap may be several eV too narrow.", "r²SCAN+U can choose the wrong magnetic order, or give one to a crystal that really has none."], "caution": "Some of these results are doubtful; see the notes after them.", "values": {"sites": {"Fe1": {"Vzz_1e21_V_per_m2": -11.1, "asymmetry": 0.62}, "Fe2": {"Vzz_1e21_V_per_m2": 8.65, "asymmetry": 0.65}, "Fe3": {"Vzz_1e21_V_per_m2": 7.79, "asymmetry": 0.85}, "Fe4": {"Vzz_1e21_V_per_m2": -9.3, "asymmetry": 0.77}, "Fe5": {"Vzz_1e21_V_per_m2": 11.5, "asymmetry": 0.24}, "Fe6": {"Vzz_1e21_V_per_m2": -9.68, "asymmetry": 0.62}, "O1": {"Vzz_1e21_V_per_m2": -5.47, "asymmetry": 0.36, "Vzz_axis": "at 88° to its shortest bond (to Fe)", "isotope": "17O", "quadrupole_coupling_size_MHz": 3.38, "highest_NQR_line_MHz": 0.991}, "O2": {"Vzz_1e21_V_per_m2": -4.79, "asymmetry": 0.33, "Vzz_axis": "at 87° to its shortest bond (to Fe)", "isotope": "17O", "quadrupole_coupling_size_MHz": 2.97, "highest_NQR_line_MHz": 0.872}, "O3": {"Vzz_1e21_V_per_m2": -6.19, "asymmetry": 0.61, "Vzz_axis": "at 89° to its shortest bond (to Fe)", "isotope": "17O", "quadrupole_coupling_size_MHz": 3.83, "highest_NQR_line_MHz": 1.08}, "O4": {"Vzz_1e21_V_per_m2": -5.25, "asymmetry": 0.33, "Vzz_axis": "at 87° to its shortest bond (to Fe)", "isotope": "17O", "quadrupole_coupling_size_MHz": 3.25, "highest_NQR_line_MHz": 0.955}, "O5": {"Vzz_1e21_V_per_m2": -4.25, "asymmetry": 0.16, "Vzz_axis": "at 89° to its shortest bond (to Fe)", "isotope": "17O", "quadrupole_coupling_size_MHz": 2.63, "highest_NQR_line_MHz": 0.785}, "F1": {"Vzz_1e21_V_per_m2": -7.24, "asymmetry": 0.48}, "F2": {"Vzz_1e21_V_per_m2": -8.07, "asymmetry": 0.85}, "F3": {"Vzz_1e21_V_per_m2": -8.09, "asymmetry": 0.84}, "F4": {"Vzz_1e21_V_per_m2": -8.06, "asymmetry": 0.83}, "F5": {"Vzz_1e21_V_per_m2": -8.5, "asymmetry": 0.76}, "F6": {"Vzz_1e21_V_per_m2": -7.93, "asymmetry": 0.74}, "F7": {"Vzz_1e21_V_per_m2": -7.8, "asymmetry": 0.55}}}, "structure": {"cell": {"a": 4.692, "b": 5.606, "c": 7.664, "alpha": 85.51, "beta": 88.04, "gamma": 87.7}, "sites": [["Fe", "1a", 0, 0, 0], ["Fe", "1a", 0.0014, 0.3732, 0.6773], ["Fe", "1a", 0.4368, 0.5308, 0.9985], ["Fe", "1a", 0.4643, 0.8444, 0.6688], ["Fe", "1a", 0.5033, 0.1848, 0.3335], ["Fe", "1a", 0.9446, 0.7153, 0.3359], ["O", "1a", 0.1757, 0.0611, 0.7697], ["O", "1a", 0.1783, 0.7221, 0.1124], ["O", "1a", 0.2773, 0.5596, 0.7727], ["O", "1a", 0.7756, 0.6511, 0.5669], ["O", "1a", 0.7871, 0.9971, 0.2237], ["F", "1a", 0.1764, 0.3865, 0.431], ["F", "1a", 0.2736, 0.8816, 0.44], ["F", "1a", 0.273, 0.2294, 0.0945], ["F", "1a", 0.6781, 0.5029, 0.221], ["F", "1a", 0.6768, 0.8147, 0.9023], ["F", "1a", 0.6815, 0.1517, 0.5843], ["F", "1a", 0.7728, 0.3242, 0.9091]], "relaxed_in": "r²SCAN+U (U = 2.5 eV on Fe)", "starting_structure": "a calculated one from the Materials Project"}, "ground_state": {"method": "r²SCAN+U", "program": "dft", "energy_above_hull_meV_per_atom": 43, "magnetic_order": "ferrimagnetic"}, "notes_on_the_results": {"notes": ["By Löwdin's projections, O1's p orbital along the axis of Vzz holds 1.81 electrons, and the two across it 1.70 each on average; O3's p orbital along the axis of Vzz holds 1.81 electrons, and the two across it 1.68 each on average; O4's p orbital along the axis of Vzz holds 1.81 electrons, and the two across it 1.70 each on average. These counts move charge from anions to cations, so they compare only between sites with like neighbours, and to about 0.03 electron. In our tests an imbalance of under 0.2 electron followed the gradient poorly.", "Where the asymmetry is near 1, Vzz's sign and axis say little.", "The remaining notes are on the crystal's structure and ground state.", "Another structure of this formula, one from the Materials Project in space group C2, lies 10 meV per atom below the crystal.", "The electrons with a U may settle in several states, and this is the lowest that a search found in this cell."]}, "run_times": {"this_property": ["r²SCAN+U single point with electric field gradients (18 atoms, 192 k-points, spin-polarised): 1.7 min on 16 vCPUs (AMD EPYC).", "r²SCAN+U single point (18 atoms, 192 k-points, spin-polarised): 2.1 min on 16 vCPUs (AMD EPYC).", "Together these used 60 vCPU-minutes."]}}